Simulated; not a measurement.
{"formula": "NaYbCu2F8", "space_group": "I422", "property": "magnetic ground state among collinear orders", "method": {"name": "r²SCAN", "program": "dft", "known_error": "On compounds of Ce, Yb and the actinides in our tests, it told rightly whether a magnet has a net moment or is an antiferromagnet in 29 of 41, and gave moments to 30 of 43 that have no magnetic order. Its competing phases and elements may have used any of our builds. Put on one zero, their energies agreed within 0.13 meV per atom in nine of ten, but about one magnetic run in fifty ended in another state."}, "notes": ["The moments are spins alone, and a site's is that within a sphere whose radius is about 0.4 of its atom's shortest bond.", "The values with spin–orbit coupling rest on a further run, with no atom moved and the spins started along c. All the others leave it out.", "r²SCAN binds trivalent Yb too weakly, by about 0.6 eV for each Yb atom beyond its usual error, and divalent YbCl₂ by 0.4, in our tests against measurement. It also puts Yb's filled 4f levels too high, which narrows the gap of a compound of divalent Yb or closes it.", "Beside the open 4f shell of trivalent Ce, Eu or Yb, the gap in r²SCAN usually opens at the 4f levels, and was 4 to 8 times too narrow in our tests on five oxides."], "caution": "Some of these results are doubtful; see the notes after them.", "structure": {"cell": {"a": 5.322, "c": 10.172}, "sites": [["Na", "2a", 0, 0, 0], ["Yb", "2b", 0, 0, 0.5], ["Cu", "4d", 0, 0.5, 0.25], ["F", "16k", 0.1703, 0.3077, 0.6211]], "relaxed_in": "r²SCAN", "starting_structure": "a calculated one from the Alexandria database"}, "values": {"magnetic_order": "ferrimagnetic", "kind_of_order_is_decided_in_this_method": true, "net_moment_μB_per_formula_unit": 1.0, "magnetisation_T": 0.081, "site_moments_μB": {"Yb": -0.95, "Cu": 0.76, "F": 0.05}, "with_spin_orbit": {"sizes_of_spin_moments_μB": {"Yb": 0.88, "Cu": 0.76}, "net_spin_moment_μB_per_formula_unit": 1.08}, "without_it_on_the_same_k_points": {"sizes_of_spin_moments_μB": {"Yb": 0.95, "Cu": 0.76}, "net_spin_moment_μB_per_formula_unit": 1.0}, "list_of_orders": [{"order": "the ground state's order (spins opposed in none of the Cu–Cu pairs at 3.76 Å, none at 5.09 Å and all of the Cu–Yb pairs at 3.68 Å)", "energy_meV_per_magnetic_atom": -6.1}, {"order": "spins opposed in half of the Cu–Cu pairs at 3.76 Å, half at 5.09 Å and 3/4 of the Cu–Yb pairs at 3.68 Å", "energy_meV_per_magnetic_atom": -5.0}, {"order": "spins opposed in none of the Cu–Cu pairs at 3.76 Å, all at 5.09 Å and half of the Cu–Yb pairs at 3.68 Å", "energy_meV_per_magnetic_atom": -4.0}, {"order": "spins opposed in all of the Cu–Cu pairs at 3.76 Å, none at 5.09 Å and half of the Cu–Yb pairs at 3.68 Å", "energy_meV_per_magnetic_atom": -3.7}, {"order": "parallel spins", "energy_meV_per_magnetic_atom": 0}]}, "ground_state": {"method": "r²SCAN", "program": "dft", "energy_above_hull_meV_per_atom": 0}, "notes_on_the_results": {"notes": ["By their coarse meshes of k-points, the list's energies can be several meV off.", "Spins are opposed in all of the Cu–Yb pairs at 3.68 Å and in none of the Cu–Cu pairs at 3.76 Å.", "This is the lowest state found from ten collinear starts. The list's distances and energies, per Yb or Cu atom, are from rougher runs with fewer k-points, on the structure relaxed from parallel spins. With the full k-points, and relaxed only where that promised a gain, this state lies 6.1 meV per Yb or Cu atom below parallel spins. Relaxing this order promised next to no gain, so its structure is the one to which the parallel start relaxed. The list leaves out further states, from −3.5 up."]}}